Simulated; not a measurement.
{"formula": "Ti2CrIr2AgAl2", "space_group": "P-4m2", "property": "plasma frequency and Fermi velocity", "method": {"name": "r²SCAN", "program": "The DFT code and BoltzTraP2 26.3.1", "known_error": "In our tests on 28 metals, its plasma frequencies missed the measured ones by 13% in the median and were mostly too high, most of all in the magnets Fe and FeSn, at 1.7 and 2.6 times the measured."}, "notes": ["BoltzTraP2 interpolated the bands from 432 irreducible k-points. The sums over the Fermi surface are at 300 K, without spin–orbit coupling. The plasma frequency is Drude's, unscreened. All electrons are taken to have one mean free path λ, which isn't calculated. Correlations that make electrons heavier are left out.", "These are the figures of the magnetic order that is given, and can change much with that order.", "The remaining notes are on the crystal's structure and ground state.", "r²SCAN puts the magnetic metals Cr, Fe and Co too low in energy beside many of their compounds, so one that has been made can seem unstable, most of all where that element is among its competing phases.", "r²SCAN can give a metal moments that are too large, or that the real one lacks, and can choose the wrong order."], "structure": {"cell": {"a": 4.337, "c": 6.172}, "sites": [["Ti", "2g", 0, 0.5, 0.24], ["Cr", "1a", 0, 0, 0], ["Ir", "1b", 0.5, 0.5, 0], ["Ir", "1d", 0, 0, 0.5], ["Ag", "1c", 0.5, 0.5, 0.5], ["Al", "2g", 0, 0.5, 0.7524]], "relaxed_in": "r²SCAN", "starting_structure": "a calculated one from the Open Quantum Materials Database"}, "values": {"plasma_frequency_eV": 2.83, "rms_fermi_velocity_1e5_m_per_s": 3.19, "resistivity_times_mean_free_path_1e-16_ohm_m2": 22.3, "lowest_plasma_frequency_eV": 2.73, "highest_plasma_frequency_eV": 2.88, "resistivity_times_mean_free_path_along_best_axis_1e-16_ohm_m2": 22.2, "resistivity_times_mean_free_path_along_worst_axis_1e-16_ohm_m2": 22.3, "spin_polarisation_of_current_percent": 34}, "ground_state": {"method": "r²SCAN", "program": "dft", "energy_above_hull_meV_per_atom": 78, "magnetic_order": "ferromagnetic"}, "notes_on_the_results": {"notes": ["The plasma frequency is 2.88 eV in the ab plane and 2.73 along c, with a root mean square of 2.83.", "The resistivity times λ is 22.2 × 10⁻¹⁶ Ω m² in the ab plane and 22.3 along c, with a harmonic mean of 22.3.", "The mean plasma frequency is 2.32 eV for the majority spin and 1.63 eV for the minority spin, which add in squares. In these sums the two spins have 0.15 and 0.29 states per eV and atom, with root-mean-square velocities of 4.40 and 2.28 × 10⁵ m/s. With one relaxation time, the current's spin polarisation is 34%, in favour of the majority spin."]}, "run_times": {"this_property": ["r²SCAN single point with band energies, 5 runs (8 atoms, 720 k-points, spin-polarised): from 14 s (bands at 75 k-points) to 35 s (bands at 320 k-points) on 16 vCPUs (AMD EPYC), summing to 2.1 min.", "BoltzTraP2, band interpolation and Boltzmann transport, 3 runs (8 atoms, 10 bands): from 5 s (75 irreducible k-points) to 7 s (432 irreducible k-points) on 4 vCPUs (Intel Xeon), summing to 17 s.", "Together these used 35 vCPU-minutes."]}}